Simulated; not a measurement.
{"formula": "Li23Sr6", "space_group": "Fm-3m", "property": "surface energy and work function", "of": {"face": "(1 1 0)", "termination": "half a plane of Li, with 2 Sr at 0.50 Å beneath it as cut"}, "method": {"name": "r²SCAN on a slab", "program": "dft", "known_error": "In our r²SCAN tests, work functions were 0.2 eV too low on average and up to 0.7 (37 faces of 16 crystals), and five elements' mean surface energies within 21% of measurement; compounds' are untested."}, "notes": ["The surface stress is rough: in our test on one face of a metal, it went from 0.8 to 1.9 N/m with the mesh and the thickness.", "The cut leaves half of one plane on each side, and a face that ends in a whole plane can have very different values.", "The cut breaks 22.8 Li–Sr (3.64 to 3.79 Å) and 12.7 Li–Li (3.06 to 3.27 Å) bonds per nm², for the two new faces together.", "The slab is bare and stoichiometric. A learned potential (PET-OMat) chose its cut and starting positions, from which r²SCAN relaxed it. A reconstruction may have been missed, and no other thickness was tried."], "structure": {"cell": {"a": 14.932}, "sites": [["Li", "4a", 0, 0, 0], ["Li", "24d", 0, 0.25, 0.25], ["Li", "32f", 0.1213, 0.1213, 0.1213], ["Li", "32f", 0.3226, 0.3226, 0.3226], ["Sr", "24e", 0.2941, 0, 0]], "relaxed_in": "r²SCAN", "starting_structure": "a measured one from the Crystallography Open Database", "slab": {"atoms": 58, "thickness_A": 10.6, "surface_cell": {"a": 10.56, "b": 14.93, "gamma": 90.0}}}, "values": {"surface_energy_J_per_m2": 0.51, "work_function_eV": 2.8, "tensile_surface_stress_averaged_over_directions_N_per_m": 0.2, "outer_atoms_move_out_from_slab_middle_A": {"Li": {"least": -0.16, "greatest": 0.0}}}, "ground_state": {"method": "r²SCAN", "program": "dft", "energy_above_hull_meV_per_atom": 0, "magnetic_order": "none"}, "notes_on_the_results": {"notes": ["Another cut of this face gives 0.46 J/m², as the mean of its two sides."]}, "run_times": {"this_property": ["The learned potential PET-OMat, first guess at the structure, which DFT may not use (29 atoms): 8 s on 4 vCPUs (Intel Xeon).", "The learned potential PET-OMat, screening and relaxations of candidate slabs, 4 runs: from 53 s (at most 112 atoms, 1 face) to 3.8 min (at most 200 atoms, 4 faces) on 16 vCPUs (AMD EPYC), summing to 8.2 min.", "r²SCAN relaxation in a fixed cell, 7 runs (58 atoms, cell with vacuum): from 27 s to 64 s (both of those: 16 k-points, 4 steps) on 16 vCPUs, summing to 5.2 min.", "r²SCAN single point, 10 runs: from 25 s (58 atoms, 36 k-points, cell with vacuum) to 84 s (29 atoms, 312 k-points) on 16 vCPUs, summing to 8.1 min.", "Together these used 5.7 vCPU-hours.", "These runs were for 7 cuts of its faces together."]}}